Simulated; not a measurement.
{"formula": "K3Pb2Cl8", "space_group": "P-1", "property": "band gap and magnetic moments under pressure", "method": {"name": "r²SCAN+rVV10, from cells of slightly less and more volume with the shape and atoms relaxed, at 0 K", "program": "dft", "known_error": "In our tests of r²SCAN on nine mostly stiff crystals without moments, the gap's dE/d ln V was on average 1.0 eV from the measured one and its dE/dP 7 meV per GPa, though a soft crystal's error per GPa can be many times that, and those tests say nothing of a magnet's slopes."}, "notes": ["The slopes leave out spin–orbit coupling, which can change them.", "The remaining notes are on the crystal's structure and ground state.", "r²SCAN+rVV10 can choose the wrong magnetic order, or give one to a crystal that really has none."], "caution": "Some of these results are doubtful; see the notes after them.", "values": {"gap_slope_with_pressure_meV_per_GPa": -61.9, "gap_slope_with_log_volume_eV": 0.47, "least_direct_gap_slope_with_log_volume_eV": 0.02, "log_moment_slope_with_log_volume": 0.1, "hydrostatic_bulk_modulus_GPa": 7.5}, "structure": {"cell": {"a": 8.508, "b": 8.82, "c": 8.733, "alpha": 60.51, "beta": 60.46, "gamma": 62.06}, "sites": [["K", "1a", 0, 0, 0], ["K", "1d", 0.5, 0, 0], ["K", "1g", 0, 0.5, 0.5], ["Pb", "1c", 0, 0.5, 0], ["Pb", "1e", 0.5, 0.5, 0], ["Cl", "2i", 0.2159, 0.2877, 0.785], ["Cl", "2i", 0.231, 0.2845, 0.2174], ["Cl", "2i", 0.2358, 0.7115, 0.7896], ["Cl", "2i", 0.2689, 0.7325, 0.2156]], "relaxed_in": "r²SCAN+rVV10", "starting_structure": "a calculated one from the Materials Project"}, "ground_state": {"method": "r²SCAN+rVV10", "program": "dft", "energy_above_hull_meV_per_atom": 107, "band_gap_eV": 0.32, "band_gap_with_spin_orbit_eV": 0.32, "magnetic_order": "antiferromagnetic", "kind_of_order_is_decided_in_this_method": false}, "notes_on_the_results": {"notes": ["With 1% less and more volume (steps of 0.01 in ln V), and the shape and atoms relaxed, in the same magnetic order, the pressure changes by +0.08 and −0.07 GPa, which is a bulk modulus of 7.5 GPa. Each 1% of volume changes a by 0.08%, b by 0.13% and c by 0.52%, and the angles too.", "The r²SCAN+rVV10 gap changes by −5 meV when squeezed and by +5 meV when stretched, so dE/d ln V is 0.47 eV and dE/dP is −61.9 meV per GPa.", "The least direct gap changes by 0 meV when squeezed and by 0 meV when stretched, so its dE/d ln V is 0.02 eV and its dE/dP is −2.5 meV per GPa.", "The integral of the spin density's size, which is 0.08 μB per atom, changes by −0.10% when squeezed and by +0.10% when stretched, so d ln m/d ln V is 0.10.", "A slope of under 1 eV in the volume is within the method's error, so even its sign is unsure.", "The remaining notes are on the crystal's structure and ground state.", "The magnetic order is undecided, since the lowest states are too close to rank with confidence. The spins lie 8.5 Å or more apart and hardly couple, so they would be paramagnetic at all but the lowest temperatures.", "The gap depends on the order: in r²SCAN+rVV10 and on the same k-points, another state, with a net moment of 1.0 μB per formula unit, has a gap that is 0.14 eV narrower.", "In r²SCAN+rVV10, a gap as narrow as this crystal's is often half the real one, or less.", "By the formula's charges, its Pb has a partly filled s shell, so in the real crystal those ions may split into two valences, and have no moments. In our tests the lowest forms of BaBiO₃, SrBiO₃ and BiO₂ had two Bi sites and no moments."]}, "run_times": {"this_property": ["r²SCAN+rVV10 relaxation in a fixed cell, 11 runs (26 atoms, 48 k-points, spin-polarised): from 35 s (1 step) to 96 s (6 steps) on 16 vCPUs (AMD EPYC), summing to 13 min.", "r²SCAN+rVV10 single point with band energies, 3 runs (26 atoms, 48 k-points, bands at 46 k-points, spin-polarised): 62 to 70 s each on 16 vCPUs (AMD EPYC), summing to 3.2 min.", "Together these used 4.3 vCPU-hours."]}}